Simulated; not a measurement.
{"formula": "KCdVCl6", "space_group": "Cc", "property": "Bader charges", "method": {"name": "r²SCAN+U+rVV10 (U = 1 eV on V), with Bader's analysis of the density", "program": "our DFT code", "known_error": "In our tests on over 100 crystals, our DFT code's and VASP's mean charges of an element differed by 0.01 e in the median, and by about 0.3 e at most, in perchlorates, where our DFT code's match a calculation with all the electrons."}, "notes": ["A Bader charge is not an oxidation state: in a salt it's usually smaller, and in an alloy it also counts how the atoms share the space.", "Our own script averages the atoms' charges, and gives any maximum of the density on a bond between two like atoms of a non-metal or metalloid to those atoms.", "The remaining notes are on the crystal's structure and ground state.", "In our tests on five chlorides and bromides, the gap in r²SCAN with a U was up to 1.5 eV too narrow.", "r²SCAN+U+rVV10 can choose the wrong magnetic order, or give one to a crystal that really has none.", "With a U, an order of the d orbitals can distort a crystal far more than it really does."], "structure": {"cell": {"a": 6.564, "b": 11.344, "c": 13.128, "beta": 90.16}, "sites": [["K", "4a", 0, 0.0021, 0], ["Cd", "4a", 0.0001, 0.3328, 0.25], ["V", "4a", 0.0009, 0.3338, 0.75], ["Cl", "4a", 0.1278, 0.4859, 0.642], ["Cl", "4a", 0.1641, 0.1891, 0.6441], ["Cl", "4a", 0.2074, 0.1829, 0.1406], ["Cl", "4a", 0.2937, 0.3223, 0.8576], ["Cl", "4a", 0.3298, 0.3041, 0.3595], ["Cl", "4a", 0.3675, 0.0117, 0.3563]], "relaxed_in": "r²SCAN+U+rVV10 (U = 1 eV on V)", "starting_structure": "a calculated one from the Alexandria database"}, "values": {"mean_charges_e": {"K": 0.88, "Cd": 1.23, "V": 1.8, "Cl": -0.65}, "mean_basin_volumes_Å3": {"K": 21.5, "Cd": 15.9, "V": 9.4, "Cl": 32.1}}, "ground_state": {"method": "r²SCAN+U+rVV10", "program": "our DFT code", "energy_above_hull_meV_per_atom": 21, "magnetic_order": "antiferromagnetic"}, "notes_on_the_results": {"notes": ["The basins leave out 2% of the cell, where the density is under 0.001 electrons per bohr³.", "The remaining notes are on the crystal's structure and ground state.", "The crystal's relaxation began in space group P-31c with 18 atoms in the primitive cell, and didn't keep that symmetry."]}, "run_times": {"this_property": ["Our DFT code, r²SCAN+U+rVV10 single point with Bader charges (36 atoms, 54 k-points, spin-polarised): 7.9 min on 16 vCPUs (Intel Xeon)."]}}